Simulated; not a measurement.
{"film": "amorphous In–Ga–Zn oxide (In:Ga:Zn = 4:1:1)", "defect": "an oxygen vacancy", "series": "Oxygen vacancies in amorphous In–Ga–Zn oxide (In:Ga:Zn = 4:1:1), from site to site", "method": "Plane-wave PAW DFT in our DFT code, at the one k-point (¼, ¼, ¼) and at the film's own fixed lattice. r²SCAN found the structures, with the middle of a smooth cutoff at 330 eV in the searches and then at 540 eV. HSE06, DD-PBE0 and HISS are single points at those structures, at 510 eV. DD-PBE0 has 1/ε∞ = 0.257 of exact exchange, by the film's calculated ε∞, and HISS is a double range-separated hybrid. An even number of electrons was relaxed without spin, and then tested for a lower magnetic state in r²SCAN, but in the hybrids only at saddles with a narrow gap. \"HSE06, relaxed\" is no single point, but has each structure converged again in HSE06. At each charge DFT relaxed starting structures about the site, and for a full shell that stayed there a learned potential proposed more. The lowest form at the site was taken, which needn't be the lowest in the cell. Where hops were searched, it then settled, step by step, into any lower minimum that it reaches with its electrons kept, either over less than 0.2 eV or, if that minimum is no hop away, by a way no higher than its lowest hop. Values are for the settled form unless they say otherwise. A vacancy lies at that O site of the perfect film which is left over when all O are matched to those by the least movement, so it can move while trapped electrons stay on some of the same metals. An ionised one often settles at another site, and its main level then includes that move. Annealing, which wasn't done, would let an ionised one find lower sites and the glass close up further about it, and so raise its levels. A formation energy has the Fermi level at the conduction edge, counts O from ½O₂ and H from ½H₂ at rest, and has Kumagai and Oba's correction for a charge's images. A level (q/q′) is the Fermi level at which those charges tie. Levels are counted from the same method's conduction edge in the perfect cell, with its atoms at rest, so a negative one is in the gap and a positive one in the band. That edge is at Γ, from a 2×2×2 mesh. Electrons that spread over more than a quarter of the atoms are the band's, and give no value. Atoms' shares and charges, lengths and harmonic wavenumbers are r²SCAN's. A free energy adds the ideal gas and three modes for each atom that comes or goes, and no other change in the film's vibrations or edges. To see whether the glass itself had relaxed, each full shell's form was undone, with any missing O put back in the best of up to 25 holes. A form one hop away wasn't, and may include such a gain. It's the end of one of the lowest few hops, and others may end lower. In, Ga and Zn count as bonded to O within 2.65, 2.35 and 2.5 Å, and to H within 2.45, 2.2 and 2.25. A bond to O is broken or made if it passes that by 0.15 Å on both sides. Coordinates are in Å from the O, the vacant site, the H or the middle of two H.", "film's_making": "The film is modelled by 7 cubic, periodic and stoichiometric cells of 174 atoms, with no surface and no hydrogen of their own. A learned potential cooled each from a melt, at 10 K/ps from 1,900 to 700 K, at no pressure. 1 more of this film's cells was dropped for beginning to crystallise. r²SCAN relaxed the cells to zero pressure, though a cube keeps a shear stress of about 1 GPa, and aged them: it put a vacancy (neutral, and +2) or a proton at each O, or a hydride beside each metal atom, relaxed, undid that and relaxed again, and kept any form that was over 0.04 eV lower with no O–O or metal–metal bond. A wider search can still find lower ones. A sputtered or ALD film isn't made so, and its structure may differ.", "known_errors": "At 34 sites r²SCAN's search was repeated with twice the effort and another seed. Of their 60 forms, 49 kept their energy within 0.05 eV. Seven came out lower, by up to 0.4 eV (about 30% of r²SCAN's gap), and four higher, by up to 0.75. Forms in five compositions were relaxed again in cells eight times as large, in r²SCAN at the lower cutoff and with no new search. Some bare vacancies then gave their electrons to the band, and fell by 0.4 to 1.5 eV (30% of r²SCAN's gap or more), so the small cell can hold forms that a film wouldn't. They were all three neutral ones whose filled level lay within 0.3 eV of the conduction edge, three of 13 from there to 0.7, and seven of nine at +1 within 0.6, but none of 13 deeper forms. With electrons kept at the defect, 39 levels moved by 0.05 eV (root mean square; 4% of that gap), and 81 formation energies by 0.06, but 20 others, in which more than five atoms move over 0.5 Å, by 0.18 (15%). At the same structures, 16 r²SCAN levels differed in VASP by 0.04 eV, and 40 formation energies by 0.07 (root mean squares; 3 and 5% of the gap). From each method's conduction edge, 29 levels lay on average 0.57 eV higher in r²SCAN than in the RPA with G₀W₀'s edge, and 0.40 higher in HSE06 (19 and 14% of G₀W₀'s gap). DD-PBE0's and HISS's differed from the RPA's by 2 and 5% of it (root mean squares), though their gaps are 17% wider. Where the ionised vacancy barely stays at its site, how far it settles depends on the search. ", "lab_check": "We found no measured thermodynamic level or formation energy of this defect in an amorphous film, so those and their trends with composition are unchecked. In crystalline ZnO, each method makes the vacancy deep, with no stable +1 charge, as is observed. Its filled level's depth there was 32% (1.0 eV) less than its absorption peak's energy in HSE06, which misses our bar of 0.8 eV, and 9 to 11% less in DD-PBE0 and HISS. With no bar set, 53 neutral vacancies' filled levels in amorphous InGaZnO₄ were compared with the mean optical depths of states in two sorts of transistor, which were put down to vacancies only by comparison with DFT. On average HSE06's were 17 and 31% too shallow, DD-PBE0's 36 and 13% too deep, and HISS's within 15%. HSE06's gap of amorphous InGaZnO₄ is 21% under measured ones, and DD-PBE0's and HISS's are 8 to 9% over.", "cell": {"atoms": "In48 Ga12 Zn12 O102", "side_Å": 13.17, "film's_density_g/cm³": 6.37}, "site": "cell 6, site 86 (In3Zn), an O that was chosen at random, apart from its cell's others", "that_O_in_the_perfect_film": {"its_metals_(and_how_many_O_each_has)": "Zn at 2.02 Å (4 O), In at 2.16 Å (5 O), In at 2.16 Å (6 O), In at 2.39 Å (7 O)", "Bader_charge_e": -1.29, "electron's_potential_energy_over_the_mean_at_O_eV": 0.19, "atoms_within_3.5_Å_xyz": "O 0.00 0.00 0.00; Zn -0.58 -1.87 -0.49; In 0.20 1.49 1.55; In -0.55 1.41 -1.54; In 2.14 -0.57 -0.90; O 0.80 -1.86 -2.01; O 2.76 0.42 0.83; O 1.56 1.22 -2.15; O 0.38 2.95 -0.01; O 1.09 0.21 2.95; O -2.47 -1.07 1.65; O -2.71 1.28 -1.07; O -1.01 0.15 -3.10; Ga 2.31 -0.96 2.15; O -2.49 -1.87 -1.17; O 2.37 -2.21 0.74; O -1.87 2.19 1.93"}, "cell's_gap_eV": {"r²SCAN": 1.11, "HSE06": 2.15, "DD-PBE0": 2.91, "HISS": 3.1, "HSE06, relaxed": 2.23}, "calculated_static_permittivity_in_the_correction": 14.0, "charges": [{"charge": "+2", "starting_structures": "29, of which 5 went to another place or bonding", "has_settled_at_another_O_site": {"its_metals_(and_how_many_O_each_has)": "Ga at 1.96 Å (5 O), In at 2.09 Å (7 O), In at 2.11 Å (6 O)", "Bader_charge_e": -1.3, "electron's_potential_energy_over_the_mean_at_O_eV": 0.53}, "from_the_chosen_site_Å": 2.91, "film's_change": {"furthest_move": "O by 2.80 Å", "move_over_0.5_Å": "6 O, 3 In and 1 Zn", "bonds_broken": "7 In–O, 1 Ga–O and 2 Zn–O", "bonds_made": "7 In–O and 3 Zn–O"}, "atoms_within_3.5_Å_xyz": "O 0.23 -1.49 -0.14; Ga -0.47 -1.44 1.55; In -0.67 -1.01 -1.95; In 1.95 1.38 0.32; O -1.53 -0.03 1.94; O -2.64 -0.39 -0.85; O 1.01 1.35 2.24; O 0.60 2.72 -0.55; Zn 2.08 -2.10 -0.20; In -2.73 1.13 0.72; O 2.98 -0.44 0.46; O 1.33 -0.17 -2.81; O 1.06 -1.55 2.58; O -1.18 0.84 -2.98; In -0.71 2.68 -2.10", "formation_energy_eV": {"r²SCAN": 1.7, "HSE06": 1.61, "DD-PBE0": 2.28, "HISS": 2.43, "HSE06, relaxed": 1.72}, "of_which_the_images'_correction_in_r²SCAN_eV": 0.27, "a_lower_form_one_hop_away": {"hop": "the vacancy moves", "barrier_in_r²SCAN_eV": 0.35, "formation_energy_eV": {"r²SCAN": 1.47, "HSE06": 1.47, "DD-PBE0": 2.15, "HISS": 2.4, "HSE06, relaxed": 1.59}}, "formation_energy_at_the_chosen_site,_before_it_settles_eV": {"r²SCAN": 3.01, "HSE06": 2.98, "DD-PBE0": 3.66, "HISS": 3.95, "HSE06, relaxed": 3.15}}, {"charge": "+1", "starting_structures": "3, of which 2 gave electrons to the conduction band", "trapped_electrons": {"of_the_highest_filled_level": "In with 4 O has 17% (and gains 0.31 e), In with 5 O has 9% (and gains 0.19 e)", "closest_of_those_metals": "In–In at 3.22 Å, against 3.18 in the perfect film"}, "film's_change": {"furthest_move": "Zn by 0.60 Å", "move_over_0.5_Å": "1 Zn"}, "trapped_electrons'_Kohn–Sham_level_eV": {"r²SCAN": -0.08, "HSE06": -0.39, "DD-PBE0": -1.04, "HISS": -0.74, "HSE06, relaxed": -0.58}, "formation_energy_eV": {"r²SCAN": 3.56, "HSE06": 3.54, "DD-PBE0": 3.91, "HISS": 4.32, "HSE06, relaxed": 3.62}, "of_which_the_images'_correction_in_r²SCAN_eV": 0.11}, {"charge": "0", "starting_structures": "33", "trapped_electrons": {"of_the_highest_filled_level": "In with 4 O has 18% (and gains 0.64 e), In with 4 O has 15% (and gains 0.45 e)", "closest_of_those_metals": "In–In at 2.87 Å, against 3.18 in the perfect film"}, "film's_change": {"furthest_move": "O by 0.63 Å", "move_over_0.5_Å": "1 O and 1 Zn", "bonds_broken": "1 In–O"}, "atoms_within_3.5_Å_xyz": "In -0.58 1.23 -1.30; In 0.12 1.69 1.45; Zn -0.58 -2.28 -0.81; In 2.34 -0.63 -0.98; O 1.57 1.13 -2.07; O 0.85 -1.86 -1.99; O 2.85 0.36 0.75; O 1.06 0.30 2.79; O -2.43 -1.03 1.63; O -1.01 0.05 -2.93; Ga 2.28 -0.93 2.11; O -2.82 1.23 -1.06; O 2.30 -2.21 0.71; O -2.46 -1.95 -1.19; O 0.74 3.37 0.27", "trapped_electrons'_Kohn–Sham_level_eV": {"r²SCAN": -0.31, "HSE06": -0.81, "DD-PBE0": -1.5, "HISS": -1.28, "HSE06, relaxed": -0.94}, "formation_energy_eV": {"r²SCAN": 3.7, "HSE06": 3.48, "DD-PBE0": 3.51, "HISS": 3.91, "HSE06, relaxed": 3.49}, "a_lower_form_one_hop_away": {"hop": "the vacancy moves", "barrier_in_r²SCAN_eV": 2.16, "formation_energy_eV": {"r²SCAN": 3.31, "HSE06": 2.92, "DD-PBE0": 2.92, "HISS": 3.02, "HSE06, relaxed": 2.9}}}], "level_(+2/0)_from_the_conduction_edge_eV": {"r²SCAN": 1.0, "HSE06": 0.94, "DD-PBE0": 0.61, "HISS": 0.74, "HSE06, relaxed": 0.88}, "that_level_with_the_lower_forms_one_hop_away_eV": {"r²SCAN": 0.92, "HSE06": 0.72, "DD-PBE0": 0.39, "HISS": 0.31, "HSE06, relaxed": 0.66}, "stable_charge_at_the_conduction_edge,_before_any_hop": {"r²SCAN": "+2", "HSE06": "+2", "DD-PBE0": "+2", "HISS": "+2", "HSE06, relaxed": "+2"}, "those_methods_agree_on_it": true, "levels_with_every_charge_at_the_chosen_site_eV": {"(+2/0)": {"r²SCAN": 0.34, "HSE06": 0.25, "DD-PBE0": -0.08, "HISS": -0.02, "HSE06, relaxed": 0.17}, "(+2/+1)": {"r²SCAN": 0.54, "HSE06": 0.56, "DD-PBE0": 0.25, "HISS": 0.37, "HSE06, relaxed": 0.47}, "(+1/0)": {"r²SCAN": 0.15, "HSE06": -0.06, "DD-PBE0": -0.4, "HISS": -0.41, "HSE06, relaxed": -0.12}}, "correlation_energy_U_there,_the_second_electron's_level_less_the_first's_eV": {"r²SCAN": -0.4, "HSE06": -0.62, "DD-PBE0": -0.65, "HISS": -0.78, "HSE06, relaxed": -0.59}, "notes": ["At charge +2, the film doesn't go back once the defect is undone, but in r²SCAN stays 0.33 eV over where it began.", "At charge +1, in r²SCAN, HSE06 and relaxed HSE06, the highest filled level lies over the conduction edge or within 0.6 eV of it, so in a larger cell the band may take its electrons."], "note_on_the_runs": "A run of rough relaxations has up to four, with the time of all and the steps of the longest.", "run_times": ["rough r²SCAN relaxations of a search, in our DFT code, 43 runs (173 to 174 atoms): 61 to 797 s each on 8 vCPUs (AMD EPYC).", "relaxations with a learned potential, and not DFT, 2 runs (173 atoms): 4 s each on one shared H100.", "r²SCAN relaxation and single point, in our DFT code, 6 runs (173 to 174 atoms): 249 to 426 s each on 8 vCPUs (AMD EPYC).", "single points in HSE06, DD-PBE0, HISS, with the search for lower states, in our DFT code, 5 runs (173 to 174 atoms): 40 to 136 s each on one H200.", "HSE06 relaxation and single point, in our DFT code, 5 runs (173 to 174 atoms): 26 to 59 s each on one H200.", "the molecule O₂ in each method, in our DFT code (2 atoms): 58 s on one H200.", "r²SCAN force constants by finite differences, in our DFT code (174 atoms): 218 s on 8 vCPUs (AMD EPYC).", "single points in r²SCAN, HSE06, DD-PBE0, HISS, with the search for lower states, in our DFT code (174 atoms): 136 s on one H200.", "single points in HSE06, with the search for lower states, in our DFT code (174 atoms): 39 s on one H200."]}